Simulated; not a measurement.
{"material": "amorphous SiO₂/largely crystalline HfO₂ with an oxide layer of Ga", "family": "dipole layers between amorphous silica and largely crystalline hafnia", "design": {"dopant": "Ga", "codopant": null, "share": 50}, "added_cations_1e14_per_cm2": {"Ga": 7.26}, "method": "Learned potentials made this structure. NEP89 quenched the two films, and PET-MAD relaxed them, and then, with every mass set to 25 u, melted the middle of the stack at 5000 K, held it at 3200 K for 4.5 ps, cooled it to 1400 K in 9 ps and then to 100 K, and relaxed it. r²SCAN at 500 eV (PAW, Γ point, dipole correction) then relaxed it for up to 12 steps, towards 0.12 eV/Å. Atoms tagged 0 stayed where the potentials put them, and those tagged 2 moved as one body. The undoped stacks' and crystalline oxides' values were calculated beforehand in the DFT code, with the same PAW files. A threshold shift is the vacuum step of a blank, which is the same stack with a layer of HfO₂, less this stack's.", "check_against_measurements": "This method missed its check: for six elements, differences between mean shifts were 0.32 V off, where 0.25 was allowed and predicting no change gives 0.44. That supports a large change's direction, and not its size. The other quantities are unchecked. No measured shift was compared for Ga.", "limits": "There is no silicon channel, gate metal or fixed charge, and the layer was put at the interface by hand. The potentials have no explicit long-range electrostatics. PET-MAD's energies favour large dipoles more than r²SCAN's do, so it probably exaggerates differences between layers. The slab's free faces can set its gap. The melt's height is fixed by an assumed volume for each oxide, which the added thickness mostly repeats.", "note": "This is one small glass. Its step scatters from glass to glass by 0.6 to 1.2 V, depending on the layer, so only the mean of many is a prediction. A state's shares are as the DFT code divides it among the atoms, and another division would give other shares.", "zero_of_the_shifts": "The blank only adds HfO₂ to HfO₂, which should shift nothing, yet its vacuum step lies 0.26 ± 0.05 V from that of the stack with no layer, for an unknown cause. So the zero of these shifts is unsure by about that much, and those from the blank were mostly more negative than the measured ones.", "threshold_shift_of_all_cells_V": {"mean": 0.137, "standard_error": 0.067, "cells": 128, "mean_from_the_stack_with_no_layer": 0.402}, "r2SCAN": {"vacuum_step_hafnia_less_silica_eV": -0.165, "slab_gap_eV": 2.915, "highest_filled_state_shares": {"O": 0.95, "Si": 0.0, "Hf": 0.05, "Ga": 0.0}, "lowest_empty_state_shares": {"O": 0.58, "Si": 0.05, "Hf": 0.04, "Ga": 0.33}, "threshold_shift_V": -1.13, "largest_force_left_eV_per_angstrom": 0.065, "dopants": {"Ga": {"effective_coordination_number": 4.0, "oxygen_bond_angstrom": 1.858, "share_of_its_oxygens_on_Si": 0.5, "share_of_its_oxygens_on_Hf": 0.54}}, "Si_O_Si_bridges": 38, "oxygens_on_one_Si": 20, "O_O_bonds": 0}, "structure_from_the_learned_potentials": {"cell_angstrom": [10.5, 10.5, 29.0], "elements": "O O Si O O O O Si O O O Si O O O Si O Si Si O O O O O O O Si O Si Si O O O Si O O Si O Si O Si O O O O Si O O Si O Si O O O O Si O O Si O O Si Si O O Si Si O Si Si O O O O Hf O O O O O O O O O Hf Hf O Hf Hf O O Hf O Hf O O O Hf O Hf Hf O O O O O O Hf Hf O O O Hf Hf O O Hf O Hf O O Hf O O O Hf O O O O Hf Hf O Hf O O O Hf O O O O Hf Hf O O Ga O Ga O Ga O O Ga O Ga Ga O Ga O O O Ga O", "tags": "10001001100001100100101100100110101011111001100111110011100001001111001122121112221222121112211211212121222122111212121122221221111222112111212111111111111111111111", "positions_angstrom": [[6.373, 9.06, 10.07], [10.329, 9.98, 5.624], [3.38, 1.358, 6.327], [6.757, 5.049, 8.521], [0.986, 9.37, 9.97], [6.169, 8.656, 5.824], [4.841, 9.188, 8.006], [3.936, 0.955, 15.956], [2.324, 2.295, 13.046], [3.032, 5.545, 5.399], [8.821, 7.913, 5.7], [7.364, 7.682, 6.367], [7.902, 3.769, 6.552], [8.028, 7.044, 10.42], [3.176, 2.004, 10.518], [0.332, 0.782, 6.442], [10.494, 8.426, 7.732], [4.243, 2.066, 9.291], [10.331, 9.633, 8.821], [9.469, 2.91, 8.548], [9.05, 4.577, 10.599], [4.723, 3.605, 9.148], [4.356, 6.021, 9.976], [5.473, 0.99, 9.461], [10.488, 4.592, 6.844], [1.016, 7.548, 5.433], [10.134, 3.629, 9.83], [3.54, 8.05, 6.061], [9.413, 3.357, 6.987], [3.549, 6.396, 11.391], [6.22, 6.268, 15.261], [0.295, 0.471, 8.046], [0.184, 2.409, 10.711], [10.304, 8.426, 6.102], [2.45, 5.291, 11.843], [1.853, 0.997, 6.006], [2.35, 9.289, 10.826], [9.677, 1.687, 13.411], [3.201, 1.284, 11.972], [8.0, 0.164, 14.72], [9.564, 0.569, 14.671], [9.912, 2.078, 6.12], [6.963, 6.157, 6.064], [6.433, 4.888, 10.987], [0.823, 4.632, 9.317], [3.625, 4.202, 6.165], [1.872, 6.428, 7.564], [10.413, 9.695, 14.321], [7.7, 8.334, 9.483], [2.708, 7.786, 11.301], [5.519, 4.918, 9.619], [7.909, 9.984, 17.795], [3.558, 1.579, 7.934], [3.666, 2.724, 5.475], [4.734, 0.417, 17.29], [5.144, 9.887, 9.417], [3.722, 9.759, 10.134], [4.324, 0.111, 5.86], [2.386, 6.914, 6.08], [5.187, 4.408, 6.532], [7.48, 7.823, 7.967], [10.426, 8.048, 14.371], [4.714, 9.126, 6.405], [2.556, 3.998, 7.388], [3.946, 7.831, 15.297], [7.945, 5.602, 11.145], [5.233, 7.373, 16.127], [2.252, 10.45, 12.005], [6.7, 4.818, 6.909], [1.29, 4.928, 7.8], [9.093, 7.463, 15.042], [8.878, 9.468, 9.506], [6.445, 5.679, 23.537], [1.194, 8.433, 21.776], [1.115, 5.584, 19.39], [1.186, 5.706, 21.585], [9.97, 9.826, 19.901], [10.271, 5.46, 16.876], [3.275, 2.497, 16.051], [4.698, 8.435, 21.765], [4.697, 0.46, 21.58], [6.445, 0.429, 23.532], [8.153, 7.131, 17.878], [2.942, 5.681, 23.531], [9.947, 9.553, 22.074], [8.193, 1.716, 23.169], [3.063, 9.66, 19.973], [8.193, 6.965, 23.167], [2.894, 3.355, 18.091], [2.908, 4.464, 19.892], [8.718, 4.13, 15.363], [4.694, 1.718, 23.163], [4.693, 3.184, 21.774], [4.585, 0.397, 19.479], [6.661, 4.449, 19.975], [9.944, 8.118, 23.601], [1.9, 4.94, 14.628], [8.291, 0.469, 19.498], [6.442, 8.12, 23.588], [4.416, 6.016, 19.324], [4.694, 6.97, 23.158], [6.184, 8.641, 16.567], [6.442, 2.87, 23.598], [4.678, 3.776, 13.88], [1.19, 3.181, 21.774], [9.942, 5.676, 23.537], [8.2, 8.43, 21.776], [6.815, 0.239, 16.29], [9.94, 4.3, 22.067], [9.941, 2.868, 23.594], [6.306, 6.952, 19.599], [9.858, 4.674, 19.934], [8.137, 5.799, 19.499], [2.941, 4.301, 22.067], [2.366, 5.433, 17.596], [2.948, 8.12, 23.588], [6.017, 5.313, 13.438], [9.948, 0.428, 23.546], [9.601, 3.088, 17.13], [9.99, 1.473, 15.943], [2.942, 2.869, 23.594], [2.947, 9.552, 22.063], [8.2, 0.454, 21.589], [4.696, 5.705, 21.581], [0.022, 7.192, 19.31], [1.193, 1.716, 23.166], [2.949, 0.428, 23.53], [7.113, 2.134, 16.718], [5.277, 1.051, 14.992], [6.435, 9.628, 19.833], [6.55, 3.187, 18.358], [6.444, 4.301, 22.068], [8.191, 3.177, 21.774], [1.191, 6.967, 23.165], [8.84, 2.179, 18.728], [6.321, 1.589, 19.482], [8.192, 5.704, 21.585], [1.285, 8.76, 19.367], [4.819, 4.139, 18.059], [0.914, 3.225, 17.87], [1.19, 0.458, 21.585], [2.826, 0.01, 15.34], [6.451, 9.553, 22.063], [8.45, 6.037, 16.228], [8.022, 4.56, 17.79], [0.272, 7.24, 13.006], [0.563, 2.463, 12.434], [2.68, 7.057, 19.639], [2.549, 8.827, 15.958], [4.729, 6.439, 12.53], [2.975, 3.478, 14.452], [7.906, 5.717, 12.768], [3.326, 1.815, 19.146], [8.816, 3.495, 13.697], [4.725, 1.163, 12.405], [1.072, 5.615, 12.977], [6.845, 8.37, 18.433], [4.794, 6.787, 17.535], [5.661, 2.154, 13.577], [1.212, 7.609, 15.352], [10.418, 4.135, 12.953], [7.05, 3.271, 13.227], [1.391, 5.902, 16.161], [1.763, 9.027, 17.551]]}, "structure_after_r2SCAN": {"cell_angstrom": [10.5, 10.5, 29.0], "elements": "O O Si O O O O Si O O O Si O O O Si O Si Si O O O O O O O Si O Si Si O O O Si O O Si O Si O Si O O O O Si O O Si O Si O O O O Si O O Si O O Si Si O O Si Si O Si Si O O O O Hf O O O O O O O O O Hf Hf O Hf Hf O O Hf O Hf O O O Hf O Hf Hf O O O O O O Hf Hf O O O Hf Hf O O Hf O Hf O O Hf O O O Hf O O O O Hf Hf O Hf O O O Hf O O O O Hf Hf O O Ga O Ga O Ga O O Ga O Ga Ga O Ga O O O Ga O", "tags": "10001001100001100100101100100110101011111001100111110011100001001111001122121112221222121112211211212121222122111212121122221221111222112111212111111111111111111111", "positions_angstrom": [[6.369, 9.05, 10.069], [10.329, 9.98, 5.624], [3.38, 1.358, 6.327], [6.757, 5.049, 8.521], [0.992, 9.357, 9.974], [6.169, 8.656, 5.824], [4.841, 9.188, 8.006], [4.088, 0.909, 15.995], [2.378, 2.3, 13.066], [3.032, 5.545, 5.399], [8.821, 7.913, 5.7], [7.364, 7.682, 6.367], [7.902, 3.769, 6.552], [8.032, 7.033, 10.408], [3.207, 2.0, 10.537], [0.332, 0.782, 6.442], [10.494, 8.426, 7.732], [4.25, 2.063, 9.294], [10.331, 9.633, 8.821], [9.469, 2.91, 8.548], [9.073, 4.583, 10.599], [4.723, 3.605, 9.148], [4.392, 6.02, 10.005], [5.483, 0.986, 9.449], [10.488, 4.592, 6.844], [1.016, 7.548, 5.433], [10.146, 3.627, 9.836], [3.54, 8.05, 6.061], [9.413, 3.357, 6.987], [3.595, 6.393, 11.43], [6.335, 6.233, 15.31], [0.295, 0.471, 8.046], [0.218, 2.431, 10.73], [10.304, 8.426, 6.102], [2.483, 5.295, 11.854], [1.853, 0.997, 6.006], [2.363, 9.288, 10.838], [9.775, 1.66, 13.45], [3.243, 1.285, 12.0], [8.139, 0.139, 14.795], [9.695, 0.556, 14.73], [9.912, 2.078, 6.12], [6.963, 6.157, 6.064], [6.466, 4.848, 10.986], [0.828, 4.631, 9.311], [3.625, 4.202, 6.165], [1.872, 6.428, 7.564], [10.547, 9.677, 14.41], [7.7, 8.326, 9.487], [2.776, 7.801, 11.326], [5.537, 4.905, 9.638], [8.076, 9.967, 17.854], [3.558, 1.579, 7.934], [3.666, 2.724, 5.475], [4.881, 0.367, 17.328], [5.145, 9.885, 9.418], [3.713, 9.775, 10.109], [4.324, 0.111, 5.86], [2.386, 6.914, 6.08], [5.187, 4.408, 6.532], [7.48, 7.823, 7.967], [10.559, 8.032, 14.47], [4.714, 9.126, 6.405], [2.556, 3.998, 7.388], [4.089, 7.786, 15.378], [7.959, 5.593, 11.154], [5.373, 7.326, 16.213], [2.286, 10.454, 12.008], [6.7, 4.818, 6.909], [1.29, 4.928, 7.8], [9.222, 7.424, 15.113], [8.874, 9.467, 9.496], [6.652, 5.626, 23.62], [1.401, 8.38, 21.86], [1.329, 5.562, 19.504], [1.393, 5.653, 21.668], [10.164, 9.786, 19.969], [10.388, 5.363, 16.857], [3.424, 2.451, 16.099], [4.905, 8.382, 21.848], [4.904, 0.407, 21.663], [6.652, 0.376, 23.616], [8.352, 7.081, 17.958], [3.149, 5.628, 23.614], [10.154, 9.5, 22.157], [8.4, 1.663, 23.253], [3.269, 9.623, 20.053], [8.4, 6.912, 23.25], [3.073, 3.307, 18.174], [3.109, 4.41, 19.963], [8.762, 4.096, 15.414], [4.901, 1.665, 23.247], [4.9, 3.131, 21.858], [4.786, 0.346, 19.565], [6.848, 4.407, 20.055], [10.151, 8.065, 23.685], [2.0, 4.903, 14.68], [8.488, 0.428, 19.576], [6.649, 8.068, 23.672], [4.626, 5.962, 19.42], [4.901, 6.917, 23.242], [6.338, 8.583, 16.654], [6.649, 2.817, 23.681], [4.75, 3.754, 13.92], [1.397, 3.128, 21.857], [10.148, 5.623, 23.62], [8.407, 8.377, 21.86], [6.958, 0.208, 16.369], [10.146, 4.247, 22.15], [10.148, 2.815, 23.678], [6.499, 6.914, 19.662], [10.061, 4.639, 20.001], [8.335, 5.739, 19.583], [3.148, 4.248, 22.15], [2.504, 5.385, 17.663], [3.155, 8.067, 23.671], [6.08, 5.298, 13.496], [10.155, 0.375, 23.629], [9.778, 3.083, 17.205], [10.143, 1.482, 15.975], [3.149, 2.816, 23.677], [3.154, 9.5, 22.146], [8.407, 0.401, 21.672], [4.902, 5.652, 21.665], [0.246, 7.159, 19.338], [1.4, 1.664, 23.249], [3.156, 0.376, 23.614], [7.233, 2.093, 16.788], [5.42, 1.013, 15.018], [6.644, 9.578, 19.909], [6.718, 3.139, 18.447], [6.651, 4.248, 22.152], [8.398, 3.124, 21.857], [1.398, 6.914, 23.249], [9.02, 2.134, 18.778], [6.52, 1.539, 19.568], [8.399, 5.651, 21.668], [1.482, 8.747, 19.448], [4.996, 4.092, 18.125], [1.097, 3.166, 17.93], [1.397, 0.405, 21.668], [2.978, -0.033, 15.368], [6.658, 9.5, 22.146], [8.565, 5.994, 16.292], [8.188, 4.515, 17.868], [0.414, 7.243, 13.096], [0.615, 2.481, 12.454], [2.904, 7.017, 19.725], [2.702, 8.797, 16.029], [4.772, 6.399, 12.571], [3.06, 3.429, 14.516], [7.928, 5.746, 12.766], [3.556, 1.779, 19.222], [8.886, 3.443, 13.766], [4.766, 1.18, 12.431], [1.153, 5.591, 13.056], [7.047, 8.329, 18.499], [4.948, 6.7, 17.602], [5.744, 2.137, 13.608], [1.336, 7.586, 15.46], [10.467, 4.138, 12.997], [7.127, 3.266, 13.256], [1.523, 5.86, 16.242], [1.968, 9.035, 17.636]]}, "run_times": ["melt and quench of 2 cells with the learned potential PET-MAD, 64 runs (164 atoms): 2,658 to 6,344 s each on 4 vCPUs (AMD EPYC, Intel Xeon).", "r²SCAN relaxation, 128 runs (164 atoms): 89 to 1,094 s each on 16 vCPUs (AMD EPYC, Intel Xeon).", "HSE06 single point, 4 runs (164 atoms): 358 to 728 s each on 16 vCPUs (AMD EPYC, Intel Xeon)."]}